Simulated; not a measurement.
{"fragment": "SiHI2", "formula": "SiHI2", "face": "tetragonal WSi₂(112)", "about": "Part of a network of reactions for the thermal atomic layer deposition of WSi2 on itself. The slab was cut from the crystal at rev-vdW-DF2's lattice (a = 3.226, c = 7.858 Å), and is 8.4 Å thick, with its lowest 57% of atoms held and Si outermost. In rev-vdW-DF2 it had the lowest surface energy of 19 endings of 9 low-index faces that aren't polar, each in its smallest cell, at chemical potentials midway between those of the film's equilibria with its two neighbouring solids. In rev-vdW-DF2's tests of this slab with Cl, CO and an adatom, a finer k-mesh than the energies' moved an energy of adsorption by up to 0.005 eV (0.3%), a wider cell (where the site was the same) by 0.04 eV (2.4%), and more held layers by 0.09 eV (5.5%), where the percentages are of those energies' mean size. Its outer atoms shift off their symmetric places, in patterns that lie within 0.02 eV a cell of one another. The film is taken to be this form of the crystal, though it may grow in another, or be amorphous.", "method": "Plane-wave PAW DFT. rev-vdW-DF2 made the structures and vibrations, from starts that learned potentials proposed, and r²SCAN+rVV10, optB88-vdW and RPBE are single points on those structures. optB88-vdW is close kin to rev-vdW-DF2, so their agreement shows little, and RPBE has no dispersion, so it binds large fragments too weakly. A star marks what is adsorbed. Each fragment is alone in its cell on a clean face, where a film that grows is crowded and rough. Energies are electronic, with no zero-point energy unless they say so. The slab is W24Si60, with its lowest 48 atoms held, in a cell of 1.24 nm² by 25 Å, with a dipole correction. Its k-mesh is 2×2 shifted for structures and 3×3 for energies, which are extrapolated from a Gaussian smearing of 0.2 eV. Each energy had a search for lower electronic states. rev-vdW-DF2's also tested for a magnet, and the other methods have spin only where it found one. Free molecules and solids were relaxed in rev-vdW-DF2 too, in cells and meshes of their own, and each method has one cutoff for them and the slab. Atoms count as bonded within 1.22 times the sum of their covalent radii plus 0.1 Å, and hollows of different stacking aren't told apart. Wavenumbers are with the slab held still, so by the reduced mass the stretch of a bond to one of its atoms is too low, by up to about half where that atom is much the lighter.", "search": "The learned potential PET-MAD relaxed 112 starts, which were made by docking it at random sites. It then tried 64 changes to the lowest. Another learned potential relaxed 144 more starts. DFT relaxed 5 of the proposed structures.", "known_errors": ["Against 9 binding energies of H, O and small molecules on Ru, Rh and Ir, derived from measurements, the mean absolute error was 0.33 eV (29% of the mean size) in rev-vdW-DF2, 0.49 (43%) in r²SCAN+rVV10, 0.33 (29%) in optB88-vdW and 0.29 (25%) in RPBE. In rev-vdW-DF2, all of them were too strong. RPBE's error is mostly that of NH₃ and two alkanes, which it binds too weakly or not at all. In rev-vdW-DF2, 7 differences between them of over 0.2 eV (0.61 on average) were 25% off, and 100% had the right sign. So rev-vdW-DF2 missed our pass mark (0.2 eV and 25%, with differences under 50% off and 85% right in sign). Trends between faces are barely tested. No measured case had a halogen, a precursor or a large ligand, or was on Mo or a compound.", "A random 75 early fragments were searched again, about three times as hard and from another seed. In rev-vdW-DF2 that found a state over 0.1 eV lower (3% of a mean formation energy) in 6 of them, by at most 0.8 eV. The larger ones among them had had about 50 to 65 starts on PET-MAD, where later ones have 112."], "first_starts_that_became_something_else_on_PET-MAD": {"SiHI* + I*": 34, "SiH* + 2 I*": 7, "SiI2* + H*": 1}, "formation_energy_eV": {"reaction": "2 HI(g) + SiH4(g) → SiHI2* + 2.5 H2(g)", "rev-vdW-DF2": -2.7, "r²SCAN+rVV10": -2.84, "optB88-vdW": -2.8, "RPBE": -1.79, "range": "1.05 eV, 41% of their mean size (0.14 eV without RPBE)", "signs": "agree"}, "in_rev-vdW-DF2": {"bonded": "Si to 1 Si", "bonds_to_the_slab_Å": {"Si2–Si(s)": [2.34]}, "own_bonds_Å": {"I1–Si2": 2.48, "Si2–H3": 1.5, "Si2–I4": 2.48}, "bader_charge_e": -0.18, "bader_charges_e": {"I1": -0.49, "Si2": 1.4, "H3": -0.61, "I4": -0.48}, "work_function_eV": {"clean": 4.63, "with_it": 4.79}, "largest_move_of_a_slab_atom_Å": 0.06, "wavenumbers_cm-1": "10 16 20 46 52 92 254 340 350 625 664 2122", "poses_and_their_eV_above_it_on_the_structures_mesh": [["Si to 1 Si", 0.0], ["Si to 1 Si", 0.04]], "structure_Å": "I1 0.00 0.00 3.08; Si2 -2.37 0.28 2.40; H3 -3.16 -0.72 3.19; I4 -3.20 2.53 3.05; Si(s) -2.41 0.15 0.06"}, "doubts": ["Some of these results are doubtful; see the notes after them."], "notes_on_the_results": {"doubts": ["In DFT 2 of its 5 starts didn't stay whole, and the lowest of those became SiI2* + H*, so this minimum may be a high and short-lived one, whose energy is no guide to how strongly the face binds it."]}, "run_times": ["a search for a fragment's poses with the learned potential PET-MAD (88 atoms): 400 s on 16 vCPUs (Intel Xeon).", "relaxations with a learned potential, and not DFT (88 atoms): 15 s on one shared H100.", "rev-vdW-DF2 relaxation of a slab, 6 runs (84 to 88 atoms): 26 to 153 s each on 16 vCPUs (AMD EPYC, Intel Xeon).", "rev-vdW-DF2 single point on a slab, with a search for lower electronic states, 3 runs (84 to 88 atoms): 16 to 267 s each on 16 vCPUs (AMD EPYC).", "r²SCAN+rVV10 single point on a slab, with a search for lower electronic states, 2 runs (84 to 88 atoms): 82 to 164 s each on 16 vCPUs (AMD EPYC, Intel Xeon).", "optB88-vdW single point on a slab, with a search for lower electronic states, 2 runs (84 to 88 atoms): 29 to 58 s each on 16 vCPUs (AMD EPYC).", "RPBE single point on a slab, with a search for lower electronic states, 2 runs (84 to 88 atoms): 19 to 101 s each on 16 vCPUs (AMD EPYC, Intel Xeon).", "rev-vdW-DF2 force constants of an adsorbate by finite differences in the DFT code (88 atoms): 280 s on 16 vCPUs (AMD EPYC)."]}